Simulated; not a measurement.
{"formula": "Y6Ni2Pd", "space_group": "Immm", "property": "plasma frequency and Fermi velocity", "method": {"name": "r²SCAN", "program": "The DFT code and BoltzTraP2 26.3.1", "known_error": "In our tests on 28 metals, its plasma frequencies missed the measured ones by 13% in the median and were mostly too high, most of all in the magnets Fe and FeSn, at 1.7 and 2.6 times the measured."}, "notes": ["BoltzTraP2 interpolated the bands from 1530 irreducible k-points. The sums over the Fermi surface are at 300 K, without spin–orbit coupling. The plasma frequency is Drude's, unscreened. All electrons are taken to have one mean free path λ, which isn't calculated. Correlations that make electrons heavier are left out."], "values": {"plasma_frequency_eV": 1.53, "rms_fermi_velocity_1e5_m_per_s": 1.65, "resistivity_times_mean_free_path_1e-16_ohm_m2": 38.3, "lowest_plasma_frequency_eV": 1.3, "highest_plasma_frequency_eV": 1.66, "resistivity_times_mean_free_path_along_best_axis_1e-16_ohm_m2": 32.4, "resistivity_times_mean_free_path_along_worst_axis_1e-16_ohm_m2": 53.9}, "structure": {"cell": {"a": 9.486, "b": 9.579, "c": 9.599}, "sites": [["Y", "8l", 0, 0.3129, 0.2478], ["Y", "8m", 0.1885, 0, 0.1718], ["Y", "8n", 0.2714, 0.3231, 0], ["Ni", "4g", 0, 0.159, 0], ["Ni", "4i", 0, 0, 0.3832], ["Pd", "2b", 0, 0.5, 0.5], ["Pd", "2d", 0.5, 0, 0.5]], "relaxed_in": "r²SCAN", "starting_structure": "a calculated one from the Alexandria database"}, "ground_state": {"method": "r²SCAN", "program": "dft", "energy_above_hull_meV_per_atom": 24, "magnetic_order": "none"}, "notes_on_the_results": {"notes": ["The plasma frequency is 1.66 eV along a, 1.59 along c and 1.30 along b, with a root mean square of 1.53. On their own k-mesh, these sums have 0.79 states per eV and atom at the Fermi level.", "The resistivity times λ is 32.4 × 10⁻¹⁶ Ω m² along a, 34.7 along c and 53.9 along b, with a harmonic mean of 38.3."]}, "run_times": {"this_property": ["r²SCAN single point with band energies, 10 runs (18 atoms, 96 k-points): from 17 s (bands at 38 k-points) to 91 s (bands at 765 k-points) on 16 vCPUs (AMD EPYC), summing to 8.7 min.", "BoltzTraP2, band interpolation and Boltzmann transport, 5 runs (18 atoms, 11 bands): from 4 s (38 irreducible k-points) to 16 s (1,530 irreducible k-points) on 4 vCPUs (AMD EPYC), summing to 33 s.", "Together these used 2.4 vCPU-hours."]}}